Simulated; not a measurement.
{"formula": "Ru", "space_group": "P6_3/mmc", "property": "relaxed structure and ground state", "method": {"name": "LAK", "program": "VASP 6.6.1", "in_general": "The crystal is relaxed with density functional theory in VASP, a plane-wave PAW code, using LAK, a meta-GGA functional, with spin. DFT starts from a learned potential's guess (PET-MAD or PET-OMat) where that lies near the starting structure, and from the starting structure too where the guess goes far. A few collinear magnetic orders are tried wherever a moment survives, and the relaxation keeps the starting symmetry unless such an order lowers it. All this is at 0 K, for perfectly ordered crystals, without zero-point energy, spin–orbit coupling, a Hubbard U or long-range dispersion forces. VASP gives the energies, forces and stresses, and our own optimiser moves the atoms and the cell, with the stress corrected for the finite cutoff."}, "structure": {"cell": {"a": 2.739, "c": 4.312}, "sites": [["Ru", "2c", "1/3", "2/3", 0.25]], "relaxed_in": "LAK", "starting_structure": "a measured one from the Crystallography Open Database", "before_relaxation": {"space_group": "P6_3/mmc", "cell": {"a": 2.706, "c": 4.282}, "sites": [["Ru", "2c", "1/3", "2/3", 0.25]]}}, "values": {"volume_Å3_per_atom": 14.01, "density_g_per_cm3": 11.98, "formation_energy_eV_per_atom": 0.0, "band_gap_eV": 0.0, "magnetic_order": "none"}, "measured": ["Measured at an unlisted temperature: a = 2.706 Å and c = 4.282 Å (Zapiski Vserossijskogo Mineralogicheskogo Obshchestva 127, 41, 1998; COD 9017842). The relaxed volume is 3.2% larger."], "notes_on_the_results": {"notes": ["Relaxed Ru: space group P6_3/mmc, 2 atoms in the primitive cell, 14.01 Å³ per atom, 11.98 g/cm³", "Neighbours: Ru has 12 Ru (6 at 2.67 and 6 at 2.74 Å) [anticuboctahedron].", "Formation energy: 0.000 eV per atom, from hcp Ru (space group P6_3/mmc).", "Magnetism: no moments. No lower state came from starting with parallel or opposed spins. The first, coarse run had moments, which died in the relaxation.", "Band gap (LAK): none, so it is a metal. The density of states at the Fermi level, averaged over about 0.1 eV, is 0.82 per eV per atom."]}, "run_times": {"this_calculation": ["VASP, LAK single point, 6 runs (light settings): from 25 s (2 atoms, 1,764 k-points) to 5.1 min (4 atoms, 882 k-points, spin-polarised) on 4 vCPUs, summing to 13 min.", "The learned potential PET-OMat, finite-difference Hessian to precondition DFT's relaxation, 3 runs (2 atoms): 9 to 11 s each on 4 vCPUs (AMD EPYC), summing to 30 s.", "VASP, LAK relaxation, 3 runs (2 atoms): from 97 s (4,693 k-points, 3 steps) to 2.5 min (2,250 k-points, spin-polarised, 4 steps) on 16 vCPUs, summing to 5.8 min.", "VASP, LAK single point with band energies (2 atoms, 1,764 k-points, bands at 300 k-points): 71 s on 4 vCPUs (Intel Xeon).", "Together these used 2.5 vCPU-hours."]}}